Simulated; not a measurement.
{"formula": "BiCdS2Br", "space_group": "C2/m", "property": "point defect", "of": {"defect": "S vacancy", "site": ["S", "4i", 0.3563, 0, 0.9464]}, "method": {"name": "DD-RSH-CAM supercell at one k-point, with the atoms held where r²SCAN left them after a search in PBEsol, and corrected for its size", "program": "VASP 6.6.1, with our DFT code for the band gap and the permittivities, and pydefect 0.10.1 for the correction", "known_error": "Seven anion vacancies' levels were 0.2 eV from measured ones on average."}, "notes": ["The remaining notes are on the crystal's structure and ground state.", "Without spin–orbit coupling, the gap in r²SCAN of a compound of Pb, Bi or Po can be far wider than the real one, as it is in PbTe and Bi₂Te₃.", "With spin–orbit coupling a gap in r²SCAN is usually too narrow, so it needn't be nearer the real one than the gap without."], "caution": "Some of these results are doubtful; see the notes after them.", "values": {"host_band_gap_eV": 2.87, "stable_charges": [2, 0], "further_charges_may_be_stable": true, "transition_levels": [{"charges": "+2/0", "above_valence_band_eV": 1.79, "below_conduction_band_eV": 1.07}]}, "structure": {"cell": {"a": 13.073, "b": 4.03, "c": 9.656, "beta": 91.58}, "sites": [["Bi", "4i", 0.283, 0, 0.1941], ["Cd", "2a", 0, 0, 0], ["Cd", "2c", 0, 0, 0.5], ["S", "4i", 0.0812, 0, 0.7564], ["S", "4i", 0.3563, 0, 0.9464], ["Br", "4i", 0.3625, 0, 0.57]], "relaxed_in": "r²SCAN", "starting_structure": "a measured one from the Crystallography Open Database"}, "ground_state": {"method": "r²SCAN", "program": "our DFT code", "energy_above_hull_meV_per_atom": 0, "magnetic_order": "none"}, "notes_on_the_results": {"notes": ["Charges from +2 to 0 were calculated, in a supercell of 50 atoms whose images lie 9.7 Å apart. There, at one mean-value k-point, away from Γ, VASP relaxed eight defect structures with PBEsol, and then, with r²SCAN, the best at each charge that the defect held. A relaxation stops, often at its first step in the second functional, once it is predicted to gain under 4 meV more in the first or 8 meV in the second, and that gain is counted. One that runs out of steps may have up to 50 meV left. The size correction (after Kumagai and Oba) uses a static permittivity of 15 to 53 by axis. Of two sites it is on the one that is lowest at a charge of +2, by 0.06 eV in PBEsol. Its other charges were started only there, and on another site its levels may differ.", "VASP then ran DD-RSH-CAM on three of the defect's structures and on the perfect cell, with the atoms held. Those are the states that were stable in r²SCAN or might become so, and the hybrid hasn't tested any other charge. The valence-band top is the perfect cell's highest level, moved by r²SCAN's step from its k-point to the true top, and the gap of 2.9 eV is DD-RSH-CAM's by our DFT code. These values leave out spin–orbit coupling, which narrows the ground state's gap by 0.43 eV. DD-RSH-CAM's share of exact exchange falls from 100% at short range to 14% at long range, which is the inverse of the crystal's electronic permittivity, and is half way between at 0.4 Å.", "As the Fermi level rises through the gap, the defect's charge seems to go from +2 to 0. (+2/0) lies 1.79 eV above the valence-band top and 1.07 eV below the conduction-band bottom. It takes more than one electron at once (negative U), and there the charge +1 lies 0.10 eV higher. No negative state was found to be stable in the gap.", "Counting from the valence-band top, the study from r²SCAN's energies, in HSE06's gap of 2.6 eV, has (+2/0) at 1.63 eV. That puts (+2/0) 0.95 eV below HSE06's conduction-band bottom.", "At a charge of +2, its 3 nearest Bi (at first 2.60 to 3.01 Å away) move by 0.1 to 0.7 Å outwards, and its 2 nearest Cd (at first 2.79 Å away) move about 0.25 Å outwards. At a charge of 0, its 3 nearest Bi (at first 2.60 to 3.01 Å away) move by up to 0.5 Å inwards, and its 2 nearest Cd (at first 2.79 Å away) move about 0.25 Å outwards.", "No run was made at a negative charge, since the search stops where PBEsol shows no level of the defect's own for more electrons, so such a state isn't ruled out.", "The study in r²SCAN has these doubts, which the hybrid hasn't tested. A separate search, for the crystal's doping limits, found this defect lower, with a formation energy at the valence-band top of 3.69 eV at a charge of −1 and 5.66 eV at −2, though perhaps on another site. So a stable charge or a level may be missing or wrong here."]}, "run_times": {"this_property": ["Our DFT code, r²SCAN DFPT permittivity and Born charges with their ground state (10 atoms, 60 k-points, further k-points of its own for the field's response): 37 s on 16 vCPUs (AMD EPYC).", "Our DFT code, RPA@r²SCAN dielectric matrix at one q-point with its ground state (10 atoms, 3 k-points, 1,061 empty bands, 150 eV screening cutoff): 30 s on 16 vCPUs (Intel Xeon).", "Our DFT code, DD-RSH-CAM single point (10 atoms, 48 k-points): 93 s on 16 vCPUs (Intel Xeon).", "Our DFT code, DD-RSH-CAM's screened stand-in single point with band energies (10 atoms, 48 k-points, bands at 1 k-point): 1.7 min on 16 vCPUs (Intel Xeon).", "Our DFT code, r²SCAN single point, 2 runs (10 atoms): 8 s (40 k-points) and 15 s (162 k-points) on 4 vCPUs (AMD EPYC).", "Our DFT code, HSE06 single point with band energies (10 atoms, 48 k-points, bands at 1 k-point): 42 s on 16 vCPUs (AMD EPYC).", "Our DFT code, r²SCAN single point with band energies (10 atoms, 96 k-points, bands at 4 k-points): 19 s on 4 vCPUs (Intel Xeon).", "Our DFT code, r²SCAN DFPT Γ-point phonons, permittivity and Born charges with their ground state (10 atoms, 60 k-points, further k-points of its own for the field's response): 53 s on 16 vCPUs (AMD EPYC).", "pydefect, finite-size charge corrections, 9 runs: 1 to 4 s each on 4 vCPUs, summing to 21 s.", "Its runs, timed or not, include those on the perfect crystal, and the semilocal search for the defect's structures."]}}